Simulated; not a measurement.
{"formula": "Y4PtTeS2", "space_group": "P2/m", "property": "electric field gradients and quadrupole couplings", "method": {"name": "r²SCAN", "program": "dft", "known_error": "In our tests on 74 crystals, 83 quadrupole couplings of various elements lay typically 10% from the measured ones, and within 25% four times in five, though small ones can be far off."}, "notes": ["The gradients are for atoms at rest. Vzz is the tensor's principal value of largest size. A coupling is the size of eQVzz/h, for the isotope's tabulated quadrupole moment Q (Stone, IAEA, INDC(NDS)-0833, 2021). A site's number counts its element's sites in the structure's order.", "Spin–orbit coupling is left out, which can move the gradients at and beside Pt and Te. In our tests it moved some heavy elements' by next to nothing, and Bi's in Bi₂Se₃ by over half."], "caution": "Some of these results are doubtful; see the notes after them.", "values": {"sites": {"Y1": {"Vzz_1e21_V_per_m2": -2.4, "asymmetry": 0.49}, "Y2": {"Vzz_1e21_V_per_m2": 1.17, "asymmetry": 0.3}, "Pt": {"Vzz_1e21_V_per_m2": null}, "Te": {"Vzz_1e21_V_per_m2": 5.4, "asymmetry": 0.21}, "S1": {"Vzz_1e21_V_per_m2": -1.57, "asymmetry": 0.62, "Vzz_axis": "along c", "isotope": "33S", "quadrupole_coupling_size_MHz": 2.63, "highest_NQR_line_MHz": 1.39}, "S2": {"Vzz_1e21_V_per_m2": -1.74, "asymmetry": 0.78, "Vzz_axis": "at 64° to its shortest bond (to Y)", "isotope": "33S", "quadrupole_coupling_size_MHz": 2.92, "highest_NQR_line_MHz": 1.6}}}, "structure": {"cell": {"a": 7.127, "b": 4.001, "c": 7.156, "beta": 108.73}, "sites": [["Y", "2m", 0.2243, 0, 0.7267], ["Y", "2n", 0.231, 0.5, 0.251], ["Pt", "1a", 0, 0, 0], ["Te", "1e", 0.5, 0.5, 0], ["S", "1f", 0, 0.5, 0.5], ["S", "1g", 0.5, 0, 0.5]], "relaxed_in": "r²SCAN", "starting_structure": "a calculated one from the Alexandria database"}, "ground_state": {"method": "r²SCAN", "program": "dft", "energy_above_hull_meV_per_atom": 83, "magnetic_order": "none"}, "notes_on_the_results": {"notes": ["In 10²¹ V/m², Vzz comes out as −24.6 (asymmetry 0.27) at Pt. That isn't given as a value, since it's what is left of large parts that cancel, on which our codes have disagreed.", "By Löwdin's projections, S1's p orbital along the axis of Vzz holds 1.58 electrons, and the two across it 1.57 each on average; S2's p orbital along the axis of Vzz holds 1.62 electrons, and the two across it 1.60 each on average. These counts move charge from anions to cations, so they compare only between sites with like neighbours, and to about 0.03 electron. In our tests an imbalance of under 0.2 electron followed the gradient poorly.", "At Y1, Y2 and Te, a coarser mesh of k-points may change the gradient by up to a quarter, or by 0.04 × 10²¹ V/m² where it is small."]}, "run_times": {"this_property": ["r²SCAN single point with electric field gradients, 2 runs (8 atoms): 12 s (960 k-points) and 29 s (1,920 k-points) on 16 vCPUs.", "r²SCAN single point (8 atoms, 420 k-points): 18 s on 16 vCPUs (Intel Xeon).", "Together these used 16 vCPU-minutes."]}}